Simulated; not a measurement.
{"formula": "Mg8V5O16", "space_group": "P1", "property": "band gap and magnetic moments under pressure", "method": {"name": "r²SCAN+U (U = 1 eV on V), from cells of slightly less and more volume with the shape and atoms relaxed, at 0 K", "program": "dft", "known_error": "In our tests of r²SCAN on nine mostly stiff crystals without moments, the gap's dE/d ln V was on average 1.0 eV from the measured one and its dE/dP 7 meV per GPa, though a soft crystal's error per GPa can be many times that, and those tests say nothing of a magnet's slopes."}, "notes": ["The remaining notes are on the crystal's structure and ground state.", "In our tests on oxides, the gap in r²SCAN with a U missed measured ones by 0.5 eV on average, and was about as often too wide as too narrow.", "r²SCAN+U can choose the wrong magnetic order, or give one to a crystal that really has none."], "caution": "Some of these results are doubtful; see the notes after them.", "structure": {"cell": {"a": 5.954, "b": 5.962, "c": 10.108, "alpha": 73.96, "beta": 73.41, "gamma": 60.03}, "sites": [["Mg", "1a", 0, 0, 0], ["Mg", "1a", 0.0044, 0.4961, -0.0018], ["Mg", "1a", 0.2471, 0.2569, 0.2537], ["Mg", "1a", 0.3092, 0.3134, 0.5718], ["Mg", "1a", 0.4988, 0.5007, 1.0001], ["Mg", "1a", 0.5026, 0.9949, 0.0019], ["Mg", "1a", 0.6827, 0.6863, 0.4312], ["Mg", "1a", 0.7477, 0.7479, 0.747], ["V", "1a", -0.0041, 0.0006, 0.4975], ["V", "1a", 0.2422, 0.7433, 0.2563], ["V", "1a", 0.2612, 0.7476, 0.7459], ["V", "1a", 0.7363, 0.2589, 0.2487], ["V", "1a", 0.7473, 0.2571, 0.7514], ["O", "1a", 0.103, 0.1146, 0.6259], ["O", "1a", 0.128, 0.1206, 0.1256], ["O", "1a", 0.1118, 0.6636, 0.6261], ["O", "1a", 0.1408, 0.6276, 0.1256], ["O", "1a", 0.3324, 0.8933, 0.3754], ["O", "1a", 0.3762, 0.8554, 0.8775], ["O", "1a", 0.3895, 0.3712, 0.8752], ["O", "1a", 0.3649, 0.4, 0.3653], ["O", "1a", 0.6105, 0.6247, 0.6363], ["O", "1a", 0.622, 0.613, 0.127], ["O", "1a", 0.6201, 0.143, 0.1251], ["O", "1a", 0.6634, 0.1128, 0.6239], ["O", "1a", 0.8606, 0.3747, 0.8752], ["O", "1a", 0.8803, 0.8682, 0.8767], ["O", "1a", 0.8808, 0.3408, 0.3732], ["O", "1a", 0.8709, 0.9022, 0.3731]], "relaxed_in": "r²SCAN+U (U = 1 eV on V)", "starting_structure": "a calculated one from the Materials Project"}, "values": {"gap_slope_with_pressure_meV_per_GPa": -2.9, "gap_slope_with_log_volume_eV": 0.49, "least_direct_gap_slope_with_log_volume_eV": 0.43, "log_moment_slope_with_log_volume": 0.22, "hydrostatic_bulk_modulus_GPa": 166}, "ground_state": {"method": "r²SCAN+U", "program": "dft", "energy_above_hull_meV_per_atom": 44, "band_gap_eV": 0.73, "magnetic_order": "antiferromagnetic", "kind_of_order_is_decided_in_this_method": false}, "notes_on_the_results": {"notes": ["With 2% less and more volume (steps of 0.02 in ln V), and the shape and atoms relaxed, in the same magnetic order, the pressure changes by +3.47 and −3.18 GPa, which is a bulk modulus of 166 GPa. Each 1% of volume changes a by 0.33%, b by 0.34% and c by 0.33%, and the angles too.", "The r²SCAN+U gap changes by −6 meV when squeezed and by +13 meV when stretched, so dE/d ln V is 0.49 eV and dE/dP is −2.9 meV per GPa. The two sides differ, so that slope is rough.", "The least direct gap changes by −5 meV when squeezed and by +12 meV when stretched, so its dE/d ln V is 0.43 eV and its dE/dP is −2.6 meV per GPa. The two sides differ, so that slope is rough.", "The integral of the spin density's size, which is 0.32 μB per atom, changes by −0.45% when squeezed and by +0.43% when stretched, so d ln m/d ln V is 0.22.", "A slope of under 1 eV in the volume is within the method's error, so even its sign is unsure.", "The remaining notes are on the crystal's structure and ground state.", "The magnetic order is undecided, since the lowest states are too close to rank with confidence."]}, "run_times": {"this_property": ["r²SCAN+U relaxation in a fixed cell, 9 runs (58 atoms, 80 k-points, spin-polarised): from 4.1 min (1 step) to 24 min (8 steps) on 16 vCPUs (AMD EPYC), summing to 2.2 h.", "r²SCAN+U single point with band energies, 3 runs (58 atoms, 80 k-points, bands at 50 k-points, spin-polarised): 3.9 to 5.3 min each on 16 vCPUs (AMD EPYC), summing to 14 min.", "Together these used 39 vCPU-hours."]}}